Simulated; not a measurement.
{"formula": "Sc2MgAu6", "space_group": "C2/m", "property": "optical response and colour of a metal", "method": {"name": "r²SCAN", "program": "dft", "known_error": "In our tests on 21 metals, its reflectance near 633 nm missed the measured one by 4 percentage points in the median, but by 19 to 28 in copper, TiN and AuAl₂, and in an earlier test by 38 in VN."}, "notes": ["The spectrum is that of independent particles, without local fields or spin–orbit coupling. The free electrons' damping isn't calculated, but taken as 0.1 eV. The transitions between bands are smeared by 0.1 eV, and their lifetimes, which would smooth peaks and dips, are left out.", "A reflectance is a flat surface's at normal incidence, and the colour is that of its mirror reflection in daylight. They and ε are means over polarisations. The film is free-standing and has that mean ε, and the sunlight is AM1.5G. The sphere is far smaller than the wavelength, and a value for a range is a mean over photon energy.", "r²SCAN puts the filled d bands of Au too high, so any transitions from them begin too low, in a true metal by some tenths of an eV.", "The lowest plasmon is taken as the first energy at which ε₁ rises through zero with an ε₂ under 2, or under 5 if that zero is sharp. The strongest peak of energy loss can lie far higher. Over 8 eV ε₁ often grazes zero, so the plasmon can be many eV wide, and another zero could have counted. Its energy hasn't been tested against measurement."], "values": {"unscreened_plasma_energy_of_free_electrons_eV": 4.22, "least_unscreened_plasma_energy_over_polarisations_eV": 3.78, "polarisation_of_plasmon_and_onset": "in the direction in which the crystal conducts best", "lowest_plasmon_eV": 10.95, "interband_onset_eV": null, "reflectance_percent": {"450 nm": 44, "550 nm": 48, "633 nm": 49, "650 nm": 49}, "permittivity_at_633_nm": {"ε1": 1.2, "ε2": 16}, "interband_ε2": {"0.5 eV": 71, "0.75 eV": 37, "1 eV": 23, "1.25 eV": 18, "1.5 eV": 14, "2 eV": 15, "3 eV": 12, "5 eV": 9.8}, "colour_CIELAB": {"L*": 75, "a*": 0, "b*": 4, "C*": 4}, "sunlight_absorbed_by_an_opaque_piece_percent": 44, "daylight_through_a_10_nm_film_percent": 30, "width_of_hyperbolic_range_eV": 0.0, "absorption_of_a_small_sphere_in_water_um2_per_um3": {"400 to 700 nm": 17, "700 to 1350 nm": 7.9}, "mean_interband_ε2_from_800_to_2500_nm": 28}, "structure": {"cell": {"a": 4.999, "b": 15.069, "c": 5.009, "beta": 119.57}, "sites": [["Sc", "4g", 0, 0.164, 0], ["Mg", "2c", 0, 0, 0.5], ["Au", "4i", 0.3266, 0, 0.1739], ["Au", "8j", 0.1669, 0.3322, 0.3291]], "relaxed_in": "r²SCAN", "starting_structure": "a calculated one from the Alexandria database"}, "ground_state": {"method": "r²SCAN", "program": "dft", "energy_above_hull_meV_per_atom": 55, "magnetic_order": "none"}, "notes_on_the_results": {"notes": ["The free electrons' plasma energy is 4.22 eV (4.8 nearly perpendicular to the ab plane, 4.1 at 9° from a and 3.8 along b). The plasmon is given for light polarised in the direction in which the crystal conducts best. That polarisation's ε₁ first rises through zero at 1.60 eV, but with an ε₂ of 11 that is too damped to count as a plasmon. The lowest zero that is sharp, or has little loss, is the plasmon at 10.95 eV.", "For light polarised in the direction in which the crystal conducts best, the ε₂ of the transitions between bands is already over 1 at 0.3 eV, the lowest energy that is looked at, so no onset is given. A clear window, in which it stays under 1 just above the plasmon, is looked for only where the plasmon lies under 5 eV.", "At 633 nm, by axis, ε is −4.2 + 18i along b, 1.7 + 15i at 57° from c and 6.0 + 15i at 27° from a. Depending on the polarisation, the reflectance runs from 43 to 57%, a contrast of 14 points.", "The absorption of a small sphere of it in water has no strong, clear peak between 0.5 and 5 eV, but rises to 50 μm² per μm³ by 5 eV. The sphere's plasmon needs ε₁ near −3.5 and a small ε₂.", "From 3.33 eV to 5.13 eV, ε₁ is negative for one polarisation and positive for another, and that is the widest of several such stretches. But to count as hyperbolic it has to be larger in size than ε₂ in both, and no such range is 0.05 eV wide. Within that stretch it comes nearest at 4.68 eV, where ε is −1.2 + 8.2i along b and 2.0 + 11i along a."]}, "run_times": {"this_property": ["r²SCAN single point with independent-particle optics (9 atoms, 375 k-points, 133 bands, k·p interpolation between the k-points): 2.1 min on 4 vCPUs (AMD EPYC)."]}}